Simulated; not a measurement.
{"formula": "Na2AgNiO4", "space_group": "P2/m", "property": "relaxed structure and formation energy", "method": {"name": "r²SCAN+U (U = 2.4 eV on Ni)", "program": "dft", "known_error": "On oxides and halides with a U in our tests, it missed measured formation enthalpies by 0.03 eV per atom and volumes by 1% on average. Its competing phases and elements may have used any of our builds. Put on one zero, their energies agreed within 0.13 meV per atom in nine of ten, but about one magnetic run in fifty ended in another state."}, "notes": ["A learned potential took the relaxation's first steps, and DFT finished it. No distortion of lower symmetry was looked for, except any that an order of spins or orbitals brings, so the crystal may be unstable against one.", "The hull is built from a list of measured and predicted phases of these elements, in the same method. Most of those were relaxed by a learned potential and then loosely by DFT, which in a few left the potential's cell as it was.", "The energies of the metals with a U, and of O₂, F₂ and Cl₂, each have a shift that is fitted to measured formation enthalpies.", "A label such as Na1 counts that element's sites, in the structure's order.", "The formation energy is relative to bcc Na, fcc Ag, Ni's fitted energy and O₂'s fitted energy.", "Our list of phases has no other structure of this formula, so none was compared.", "In our tests on oxides, the gap in r²SCAN with a U missed measured ones by 0.5 eV on average, and was about as often too wide as too narrow.", "r²SCAN+U can choose the wrong magnetic order, or give one to a crystal that really has none."], "caution": "Some of these results are doubtful; see the notes after them.", "structure": {"cell": {"a": 5.791, "b": 2.919, "c": 5.973, "beta": 116.26}, "sites": [["Na", "1a", 0, 0, 0], ["Na", "1f", 0, 0.5, 0.5], ["Ag", "1e", 0.5, 0.5, 0], ["Ni", "1g", 0.5, 0, 0.5], ["O", "2m", 0.308, 0, 0.7596], ["O", "2n", 0.2798, 0.5, 0.3171]], "relaxed_in": "r²SCAN+U (U = 2.4 eV on Ni)", "before_relaxation": {"source": "a calculated one from the Alexandria database", "space_group": "P2/m", "cell": {"a": 5.905, "b": 2.974, "c": 6.099, "beta": 116.86}, "sites": [["Na", "1a", 0, 0, 0], ["Na", "1f", 0, 0.5, 0.5], ["Ag", "1e", 0.5, 0.5, 0], ["Ni", "1g", 0.5, 0, 0.5], ["O", "2m", 0.3104, 0, 0.7572], ["O", "2n", 0.2786, 0.5, 0.3194]]}}, "values": {"formation_energy_eV_per_atom": -1.045, "energy_above_hull_meV_per_atom": 79, "band_gap_eV": 0.41, "gap_is_direct": false, "least_direct_gap_eV": 0.77, "density_g_per_cm3": 5.07, "volume_Å3_per_atom": 11.32, "magnetic_order": "ferromagnetic", "kind_of_order_is_decided_in_this_method": false, "net_moment_μB_per_formula_unit": 1.0, "dimensions_of_bonding": 3, "is_polar": false, "nearest_neighbours_Å": {"Ni–O": 1.93, "Ag–O": 2.0, "Na–O": 2.3}, "neighbours": {"Na1": "6 O (4 at 2.37 and 2 at 2.74 Å) [NaO₆ octahedron, uneven bonds, angles 76 to 104°]", "Na2": "6 O (4 at 2.30 and 2 at 2.32 Å) [NaO₆ octahedron, angles 79 to 101°]", "Ag": "6 O (4 at 2.00 and 2 at 2.71 Å) [AgO₄ square, angles 86 to 94°]", "Ni": "6 O (4 at 1.93 and 2 at 2.27 Å) [NiO₆ octahedron, uneven bonds, angles 82 to 98°]", "O1": "2 Ag at 2.00 Å (94° apart), 1 Ni at 2.27 Å and 3 Na (2 at 2.30 and 1 at 2.74 Å)", "O2": "2 Ni at 1.93 Å (98° apart), 3 Na (1 at 2.32 and 2 at 2.37 Å) and 1 Ag at 2.71 Å"}, "shortest_distances_of_other_pairs_Å": {"Na–Na": 2.92, "Ag–Ag": 2.92, "Ni–Ni": 2.92, "Na–Ag": 3.11, "Na–Ni": 3.11, "Ag–Ni": 3.32}, "lowest_mixture_of_other_formulas": [{"formula": "NaAgO2", "space_group": "P2_1/c", "share_of_atoms": 0.5, "formation_energy_eV_per_atom": -0.888, "structure_is_by_analogy": true}, {"formula": "NaNiO2", "space_group": "C2/m", "share_of_atoms": 0.5, "formation_energy_eV_per_atom": -1.359, "structure_is_from": "the Materials Project"}], "energy_above_that_mixture_meV_per_atom": 79}, "notes_on_the_results": {"notes": ["Through its 6 O, Na1 shares edges with 6 Na, 4 Ag and 2 Ni, and corners with 6 Ni. Through its 6 O, Na2 shares edges with 6 Na, 2 Ag and 4 Ni, and corners with 6 Ag. Through its 6 O, Ag shares edges with 6 Na, 2 Ag and 4 Ni, and corners with 6 Na. Through its 6 O, Ni shares edges with 6 Na, 4 Ag and 2 Ni, and corners with 6 Na.", "The magnetic order is undecided, since the lowest states are too close to rank with confidence.", "The gap depends on the order: in r²SCAN+U and on the same k-points, another state, with opposed spins and no net moment, has a gap that is 0.11 eV wider.", "Occupations of the d shells' natural orbitals, out of 1 for each spin, with U = 2.4 eV on Ni: Ni, majority 1.00 × 3, 0.99, 0.65 and minority 1.00 × 3, 0.35, 0.17.", "The electrons with a U may settle in several states, and this is the lowest that a search found in this cell.", "The band gap is indirect, from the zone-boundary point k = (0.5, 0, 0) to a point near k = (0.5, 0.28, 0). Both edges of the gap belong to the majority spin. The least direct gap within one spin lies at a point near k = (0.5, 0.24, 0). Here k is in the reciprocal axes of the conventional cell."]}, "run_times": {"relaxation_and_ground_state": ["The learned potential PET-OMat, first guess at the structure, which DFT may not use (8 atoms): 8 s on 4 vCPUs (AMD EPYC).", "r²SCAN+U single point, 19 runs: from 10 s (8 atoms, 60 k-points, spin-polarised, light settings) to 45 s (16 atoms, 72 k-points, spin-polarised, light settings) on 4 vCPUs (Intel Xeon), summing to 7.8 min.", "r²SCAN+U single point, 5 runs (spin-polarised): from 14 s (8 atoms, 480 k-points) to 17 s (16 atoms, 210 k-points) on 16 vCPUs (Intel Xeon), summing to 76 s.", "r²SCAN+U search for the lowest filling of the orbitals, 3 runs (8 atoms, 45 k-points, spin-polarised, light settings): 19 to 44 s each on 4 vCPUs (Intel Xeon), summing to 1.7 min.", "r²SCAN+U relaxation (8 atoms, 200 k-points, spin-polarised, 6 steps): 8 s on 16 vCPUs (AMD EPYC).", "r²SCAN+U single point with band energies, 3 runs (8 atoms, 420 k-points, spin-polarised): from 8 s (bands at 30 k-points) to 20 s (bands at 390 k-points) on 16 vCPUs (Intel Xeon), summing to 43 s.", "Together these used 72 vCPU-minutes."]}}